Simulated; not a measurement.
{"formula": "Y3Fe8Co", "space_group": "R-3m", "property": "magnetocrystalline anisotropy and orbital moments", "method": {"name": "r²SCAN with spin–orbit coupling, in the projected form, by second variation, summed by tetrahedra, without the spins' canting", "program": "dft", "known_error": "On 20 ferromagnetic metals in our tests, given their measured structures and orders, it had the measured easy direction for 16 and the anisotropy constant within a factor of two for 10, but another order can reverse its sign. r²SCAN has no unique form for spins that can tilt. On 60 random magnets with small cells, in the DFT code but with smearing, older PAW data and coarser k-meshes, the spin–orbit part in its multicollinear form, which we trust less, differed from the projected form's by a median of 21%, and had the other sign for 6."}, "notes": ["The anisotropy is for 0 K, and includes the dipolar energy. We haven't tested the orbital moments against measurements.", "An element's sites are numbered as they come in the structure.", "The remaining notes are on the crystal's structure and ground state.", "r²SCAN puts the magnetic metals Cr, Fe and Co too low in energy beside many of their compounds, so one that has been made can seem unstable, most of all where that element is among its competing phases.", "r²SCAN can give a metal moments that are too large, or that the real one lacks, and can choose the wrong order."], "structure": {"cell": {"a": 5.179, "c": 24.217}, "sites": [["Y", "3a", 0, 0, 0], ["Y", "6c", 0, 0, 0.1422], ["Fe", "6c", 0, 0, 0.3327], ["Fe", "18h", 0.1657, 0.8343, 0.4144], ["Co", "3b", 0, 0, 0.5]], "relaxed_in": "r²SCAN", "starting_structure": "a calculated one from the Open Quantum Materials Database"}, "values": {"anisotropy_constant_MJ_per_m3": -0.43, "anisotropy_energy_meV_per_magnetic_atom": -0.056, "easy_plane_at_right_angles_to": "c", "direction_is_clear_of_the_k_point_error": true, "field_that_turns_it_out_of_the_plane_T": 0.92, "spin_magnetisation_T": 1.18, "orbital_moments_μB": {"spins along c": {"Y1": -0.011, "Y2": -0.009, "Fe1": 0.038, "Fe2": 0.046, "Co": 0.073}, "spins along a": {"Y1": -0.008, "Y2": -0.007, "Fe1": 0.045, "Fe2": 0.047, "Co": 0.069}}}, "ground_state": {"method": "r²SCAN", "program": "dft", "energy_above_hull_meV_per_atom": 21, "magnetic_order": "ferromagnetic"}, "notes_on_the_results": {"notes": ["Spin–orbit coupling is added to the collinear state by second variation. In r²SCAN the spin moments within atomic spheres are Y1 −0.38, Y2 −0.48, Fe1 2.70, Fe2 2.71, Co 1.64 μB. The magnetic atoms are taken to be those of Fe1, Fe2 and Co.", "The spins lie in the plane at right angles to c. Along c they cost 0.056 meV per magnetic atom more, so K = −0.43 MJ/m³, to within about 0.01 from the k-points and how they are summed.", "In meV per magnetic atom, the energy along a less that along c is made of −0.066 from spin–orbit coupling in second variation with smearing, +0.001 from removing the smearing and +0.009 from the dipolar fields between the atoms (without a sample's shape). Half the change in each element's spin–orbit energy is Y +0.004, Fe −0.054, Co −0.017. That splits what two elements cause together equally between them, and would add up to the first part if second order were exact.", "Orbital moments are means over a site's atoms, projected on orthogonalised (Löwdin) atomic orbitals, in second variation, and positive where parallel to the atom's spin.", "As a magnet it has no easy axis, and so no magnetic hardness.", "The dipolar part is summed over the spin density of the run without spin–orbit coupling. It leaves out each atom's field on itself, taking an atom to be all the points that lie nearest to it. With touching spheres as the atoms, it would be +0.010 meV per magnetic atom, in place of +0.009.", "In its projected form, r²SCAN sees the spin density only along the direction that is being tested, so a tilt of the spins away from that direction has no exchange field. Symmetry lets the spins cant when they lie along some of these directions. The projected form leaves out the energy of that canting, which can exceed the whole anisotropy, and reverse its sign.", "The finest k-mesh has 1,568 points. The directions' energies are summed on it by tetrahedra, which have no smearing but converge more slowly with the k-mesh. The density, the spin and orbital moments and the elements' shares have a Gaussian smearing of 0.1 eV. The PAW data and the cutoff, of 561 eV, are the defaults of the DFT code."]}, "run_times": {"this_property": ["r²SCAN single point (12 atoms, 196 k-points, spin-polarised): 34 s on 4 vCPUs (Intel Xeon).", "NumPy and SciPy, dipolar sum over the spin density: 10 s on 4 vCPUs (Intel Xeon).", "r²SCAN single point with force-theorem magnetic anisotropy, continued from the converged state (12 atoms, 196 k-points, 1,568-point k-mesh for the non-self-consistent bands, spin-polarised): 6.0 min on 4 vCPUs (Intel Xeon).", "Together these used 27 vCPU-minutes."]}}